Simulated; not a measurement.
{"formula": "K3UF7", "space_group": "I4_1/a", "property": "relaxed structure and formation energy", "method": {"name": "r²SCAN+U (U = 1 eV on uranium)", "program": "dft", "known_error": "On oxides and halides of Ce and uranium in our tests, it missed measured formation enthalpies by 0.04 eV per atom on average."}, "notes": ["The values with spin–orbit coupling rest on a further run, with no atom moved and the spins started along c. All the others leave it out.", "The hull is built from a list of measured and predicted phases of these elements, in the same method. Most of those were relaxed by a learned potential and then loosely by DFT, which in a few left the potential's cell as it was.", "The energies of the metals with a U, and of O₂, F₂ and Cl₂, each have a shift that is fitted to measured formation enthalpies.", "In our tests on fluorides of Cr and Co, the method favoured the metal's higher valence by about 0.2 eV per metal atom, which bears on the energy above the hull.", "A label such as K1 counts that element's sites, in the structure's order.", "The formation energy is relative to bcc K, uranium's fitted energy and F₂'s fitted energy.", "Our list of phases has no other structure of this formula, so none was compared.", "The moments on uranium are the spins alone, without the orbital moment, which opposes the spin and is usually as large or larger. The real moments on uranium, and their order, may be quite different, or they may vanish.", "Uranium has no stable isotope, so this crystal is radioactive.", "The formation energy isn't corrected for spin–orbit coupling.", "In our tests on UO₂, CeO₂ and CeF₃, the gap in r²SCAN+U was about 1 to 3 eV too narrow (against the measured gaps in Chen and Kaltsoyannis, J. Phys. Chem. C 126, 11426, 2022; Lukens et al., Chemical Science, 2023; and Itoh et al., Journal of Luminescence, 2009).", "With spin–orbit coupling a gap in r²SCAN+U is usually too narrow, so it needn't be nearer the real one than the gap without.", "r²SCAN+U can choose the wrong magnetic order, or give one to a crystal that really has none."], "caution": "Some of these results are doubtful; see the notes after them.", "structure": {"origin_choice": 2, "cell": {"a": 9.22, "c": 18.077}, "sites": [["K", "4a", 0, 0.25, 0.125], ["K", "4b", 0, 0.25, 0.625], ["K", "16f", 0.2162, 0.0064, 0.4861], ["U", "8e", 0, 0.25, 0.3543], ["F", "8e", 0, 0.25, 0.4797], ["F", "16f", 0.0077, 0.3947, 0.2541], ["F", "16f", 0.0717, 0.4779, 0.3918], ["F", "16f", 0.0725, 0.4744, 0.8975]], "relaxed_in": "r²SCAN+U (U = 1 eV on uranium)", "before_relaxation": {"source": "a measured one from the Crystallography Open Database", "space_group": "I4_1/a", "origin_choice": 2, "cell": {"a": 9.22, "c": 18.34}, "sites": [["K", "4a", 0, 0.25, 0.125], ["K", "4b", 0, 0.25, 0.625], ["K", "16f", 0.21, 0.009, 0.489], ["U", "8e", 0, 0.25, 0.354], ["F", "8e", 0, 0.25, 0.477], ["F", "16f", 0.018, 0.391, 0.255], ["F", "16f", 0.048, 0.479, 0.393], ["F", "16f", 0.1, 0.475, 0.896]]}}, "values": {"formation_energy_eV_per_atom": -3.516, "energy_above_hull_meV_per_atom": 20, "band_gap_eV": 2.17, "gap_is_direct": true, "least_direct_gap_eV": 2.17, "density_g_per_cm3": 4.22, "volume_Å3_per_atom": 17.46, "magnetic_order": "ferromagnetic", "kind_of_order_is_decided_in_this_method": false, "net_moment_μB_per_formula_unit": 2.0, "band_gap_with_spin_orbit_eV": 2.0, "dimensions_of_bonding": 3, "is_polar": false, "nearest_neighbours_Å": {"U–F": 2.17, "K–F": 2.59}, "neighbours": {"K1": "8 F (4 at 2.66 and 4 at 2.69 Å)", "K2": "6 F (4 at 2.61 and 2 at 2.63 Å) [KF₆ octahedron, angles 83 to 97°]", "K3": "9 F at 2.59 to 3.16 Å [1 more F at 3.67 Å]", "U": "7 F at 2.17 to 2.30 Å [UF₇ pentagonal bipyramid]", "F1": "1 U at 2.27 Å and 5 K (1 at 2.63, 2 at 3.01 and 2 at 3.15 Å)", "F2 and F4": "1 U at 2.17 to 2.25 Å and 3 K at 2.63 to 2.89 Å", "F3": "1 U at 2.30 Å and 4 K at 2.59 to 3.16 Å"}, "shortest_distances_of_other_pairs_Å": {"K–K": 3.69, "K–U": 3.83}, "lowest_mixture_of_other_formulas": [{"formula": "K2UF6", "space_group": "Immm", "share_of_atoms": 0.545, "formation_energy_eV_per_atom": -3.667, "structure_is_from": "the Materials Project"}, {"formula": "K5UF9", "space_group": "Cmc2_1", "share_of_atoms": 0.455, "formation_energy_eV_per_atom": -3.379, "structure_is_by_analogy": true}], "energy_above_that_mixture_meV_per_atom": 20}, "measured": ["Measured at an unlisted temperature: a = 9.220 Å and c = 18.340 Å (Zachariasen, Acta Crystallographica 7, 792, 1954; COD 2311030). The relaxed volume is 1.4% smaller. In the measured cell, the relaxed fractional coordinates put every atom within 0.26 Å of its measured place.", "Measured on K3UF7 (α, cubic, Fm-3m): density 4.12 g/cm³ (X-ray diffraction).", "Measured: volume 17.72 Å³/atom (diffraction)."], "notes_on_the_results": {"notes": ["DFT reaches this structure both by itself and after a learned potential has taken the relaxation's first steps. No distortion of lower symmetry was looked for, except any that an order of spins or orbitals brings, so the crystal may be unstable against one.", "The lowest orders that were compared lie within 1 meV per magnetic atom of each other, so in this method the crystal would order only below about 10 K, if at all, unless other pairs of spins couple more strongly.", "The K₂UF₆ in the mixture lies 3 meV per atom below a measured form, which is in space group P-62m (COD 2106848).", "The relaxed crystal is itself among the listed phases, one from the Materials Project, and the Materials Project or the COD lists a sample in its space group.", "The magnetic order is undecided, since the lowest states are too close to rank with confidence.", "Occupations of the f shells' natural orbitals, out of 1 for each spin, with U = 1 eV on uranium: U, majority 0.99 × 2, 0.12, 0.07 × 2, 0.05 × 2 and minority 0.09, 0.06 × 2, 0.05 × 2, 0.02 × 2. These 5f orbitals are found without spin–orbit coupling, which would mix them, so the real states are combinations of them.", "The electrons with a U may settle in several states, and this is the lowest that a search found in this cell.", "The band gap is direct, at the zone-boundary point k = (0.5, 0.5, 0). Both edges of the gap belong to the majority spin. Here k is in the reciprocal axes of the conventional cell.", "Its band edges weren't searched for again with spin–orbit coupling, so its gap with that may be too wide."]}, "run_times": {"relaxation_and_ground_state": ["The learned potential PET-OMat, first guess at the structure, which DFT may not use (44 atoms): 17 s on 4 vCPUs (AMD EPYC).", "r²SCAN+U single point, 13 runs (spin-polarised): from 33 s (44 atoms, 16 k-points, light settings) to 4.0 min (88 atoms, 8 k-points, light settings) on 16 vCPUs (AMD EPYC), summing to 19 min.", "r²SCAN+U single point, 3 runs (44 atoms, light settings): from 49 s (16 k-points) to 74 s (9 k-points, spin-polarised) on 4 vCPUs (AMD EPYC), summing to 3.0 min.", "r²SCAN+U search for the lowest filling of the orbitals, 2 runs (44 atoms, 9 k-points, spin-polarised, light settings): 1.9 to 2.0 min each on 16 vCPUs (AMD EPYC).", "r²SCAN+U search for the lowest filling of the orbitals (44 atoms, 9 k-points, spin-polarised, light settings): 63 s on 4 vCPUs (AMD EPYC).", "r²SCAN+U relaxation, 2 runs (44 atoms, 16 k-points, spin-polarised): 4.6 min (8 steps) and 5.2 min (7 steps) on 16 vCPUs (AMD EPYC).", "r²SCAN+U single point with band energies, 3 runs (44 atoms, spin-polarised): from 88 s (16 k-points, bands at 16 k-points) to 2.6 min (4×4×4 k-mesh, bands at 37 k-points) on 16 vCPUs (AMD EPYC), summing to 6.1 min.", "r²SCAN+U+SOC single point with band energies (44 atoms, 16 k-points, bands at 16 k-points): 5.3 min on 32 vCPUs (AMD EPYC).", "Together these used 14 vCPU-hours."]}}